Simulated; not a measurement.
{"formula": "Nb3V", "space_group": "Cmcm", "property": "plasma frequency and Fermi velocity", "method": {"name": "r²SCAN", "program": "The DFT code and BoltzTraP2 26.3.1", "known_error": "In our tests on 28 metals, its plasma frequencies missed the measured ones by 13% in the median and were mostly too high, most of all in the magnets Fe and FeSn, at 1.7 and 2.6 times the measured."}, "notes": ["BoltzTraP2 interpolated the bands from 12416 irreducible k-points. The sums over the Fermi surface are at 300 K, without spin–orbit coupling. The plasma frequency is Drude's, unscreened. All electrons are taken to have one mean free path λ, which isn't calculated. Correlations that make electrons heavier are left out.", "These are the figures of the magnetic order that is given, and can change much with that order.", "The remaining notes are on the crystal's structure and ground state.", "r²SCAN can give a metal moments that are too large, or that the real one lacks, and can choose the wrong order."], "caution": "The crystal's structure or ground state is in some doubt; see the notes after the results.", "structure": {"cell": {"a": 9.203, "b": 9.149, "c": 3.261}, "sites": [["Nb", "4c", 0, 0.1281, 0.25], ["Nb", "8g", 0.2461, 0.3755, 0.25], ["V", "4c", 0, 0.6221, 0.25]], "relaxed_in": "r²SCAN", "starting_structure": "a calculated one from the Alexandria database"}, "values": {"plasma_frequency_eV": 4.72, "rms_fermi_velocity_1e5_m_per_s": 3.68, "resistivity_times_mean_free_path_1e-16_ohm_m2": 8.89, "lowest_plasma_frequency_eV": 3.91, "highest_plasma_frequency_eV": 5.78, "resistivity_times_mean_free_path_along_best_axis_1e-16_ohm_m2": 5.73, "resistivity_times_mean_free_path_along_worst_axis_1e-16_ohm_m2": 12.8}, "ground_state": {"method": "r²SCAN", "program": "dft", "energy_above_hull_meV_per_atom": 58, "magnetic_order": "antiferromagnetic"}, "notes_on_the_results": {"notes": ["The plasma frequency is 5.78 eV along c, 4.24 along b and 3.91 along a, with a root mean square of 4.72. On their own k-mesh, these sums have 1.08 states per eV and atom at the Fermi level.", "The resistivity times λ is 5.73 × 10⁻¹⁶ Ω m² along c, 11.8 along b and 12.8 along a, with a harmonic mean of 8.89.", "The remaining notes are on the crystal's structure and ground state.", "A non-collinear magnetic order, of which none was calculated, is likely to be lower.", "In its magnetic order, a distortion shifts atoms by up to 0.01 Å, which is averaged out in the structure that is given."]}, "run_times": {"this_property": ["r²SCAN single point with band energies, 52 runs (16 atoms, 320 k-points, spin-polarised): from 44 s (bands at 230 k-points) to 3.7 min (bands at 443 k-points) on 16 vCPUs, summing to 97 min.", "BoltzTraP2, band interpolation and Boltzmann transport, 4 runs (16 atoms, 32 bands): from 7 s (84 irreducible k-points) to 22 s (1,581 irreducible k-points) on 4 vCPUs (AMD EPYC), summing to 48 s.", "BoltzTraP2, band interpolation and Boltzmann transport, 2 runs (16 atoms, 32 bands): 91 s (4,736 irreducible k-points) and 9.2 min (12,416 irreducible k-points) on 32 vCPUs.", "Together these used 32 vCPU-hours."]}}